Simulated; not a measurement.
{"formula": "Cs2Rb2ZnP2", "space_group": "R-3m", "property": "refractive index and optical absorption", "method": {"name": "r²SCAN+rVV10 by independent particles, moved to HSE06's gap, without excitons, local fields, phonons or spin–orbit coupling", "program": "dft", "known_error": "In our tests on 54 crystals with direct gaps over 1.2 eV, it missed the refractive index measured below the gap by 3% on average, while Abbe numbers were about a quarter too high, and absorption near the edge was often only half the measured."}, "notes": ["The onsets share the error of HSE06's gap. In our tests on 150 semiconductors to which it gave 1 to 4 eV, HSE06 missed the measured gap by 0.3 eV on average, and was up to about 1 eV too narrow in ionic ones."], "caution": "Some of these results are doubtful; see the notes after them.", "values": {"refractive_index_at_long_wavelengths": 2.24, "electronic_permittivity": 5.0, "refractive_index_at_589_nm": 2.65, "refractive_index_at_589_nm_by_polarisation": {"across c": 2.43, "along c": 3.06}, "birefringence_at_long_wavelengths": 0.374, "birefringence_at_589_nm": 0.636, "abbe_number": null, "onset_of_direct_absorption_at_1_per_μm_eV": 2.2, "onset_above_band_gap_eV": 0.74, "onset_of_direct_absorption_at_10_per_μm_eV": 2.51, "direct_absorption_at_589_nm_per_μm": 0.24, "efficiency_of_an_ideal_solar_cell_0.5_μm_thick_by_direct_absorption_percent": 11.9}, "structure": {"cell": {"a": 5.901, "c": 27.734}, "sites": [["Cs", "6c", 0, 0, 0.2074], ["Rb", "6c", 0, 0, 0.3771], ["Zn", "3a", 0, 0, 0], ["P", "6c", 0, 0, 0.079]], "relaxed_in": "r²SCAN+rVV10", "starting_structure": "a calculated one, made by putting other elements into a structure from the Materials Project or the Crystallography Open Database and relaxing it with the learned potential PET-OMat"}, "ground_state": {"method": "r²SCAN+rVV10", "program": "dft", "energy_above_hull_meV_per_atom": 2, "magnetic_order": "none"}, "notes_on_the_results": {"notes": ["Every transition is moved up by 0.43 eV, which makes the least direct gap 1.71 eV, as in HSE06. The band gap in HSE06 is 1.46 eV, and without phonons nothing is absorbed between the two.", "The transition across r²SCAN+rVV10's least direct gap, at Γ, is forbidden or nearly so: its Kane energy 2|p|²/m is under 0.01 eV. The first transition at that point whose mean Kane energy is 1 eV or more lies 0.82 eV higher.", "Direct absorption that is under 1 per μm, but can still matter in a thick piece, begins at the least direct gap of 1.71 eV.", "Some polarisation reaches 1 per μm at 2.18 eV, and at 2.30 eV all of them do, a spread of 0.13 eV. By axis, it is first reached at 2.18 eV across c and 2.30 eV along c.", "Up to 9 eV, the mean ε₂, smoothed by 0.1 eV, has peaks of 5.0 at 2.6 eV, 7.4 at 3.3 eV, 5.4 at 5.1 eV and 4.6 at 5.9 eV.", "Light of 589 nm lies above the direct gap, so the index there is the real part of a complex one, which we haven't tested and which can change fast with the wavelength. The mean index rises by 0.8647 from 656 to 486 nm, for an Abbe number of 1.9, which doesn't count, since the crystal absorbs at or near those wavelengths.", "Sunlight (AM1.5G) offers 30.6 mA/cm² above the band gap of 1.46 eV, of which a film 500 nm thick on a mirror, with no reflection at its front, absorbs 11.4 by direct transitions. With only the radiative loss of a perfect absorber with that gap, a film's efficiency would be 11.9%.", "The remaining notes are on the crystal's structure and ground state.", "At its size, the gap in r²SCAN+rVV10 is typically 20 to 40% too narrow, by our tests, and can be under half the real one."]}, "run_times": {"this_property": ["HSE06 single point with band energies (7 atoms, 64 k-points, bands at 2 k-points): 32 s on 16 vCPUs (Intel Xeon).", "r²SCAN+rVV10 single point with independent-particle optics (7 atoms, 64 k-points, 76 bands, k·p interpolation between the k-points): 40 s on 4 vCPUs (Intel Xeon).", "r²SCAN+rVV10 single point with independent-particle optics (7 atoms, 64 k-points, 1 k-point for the optics, 13 empty bands): 35 s on 4 vCPUs (Intel Xeon).", "Together these used 14 vCPU-minutes."]}}